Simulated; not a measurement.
{"series": "AlH(CH3)2* → Al(CH3)2* + H* on Al₃Ta(110)", "what_changes": "the layer that covers the face", "about": "These values are gathered from the members' own records, and the series may have further members that aren't given here. A pair of members is compared in the methods that have both. The methods disagree on it if two put it in opposite orders, each by more than any stated margin, and it's otherwise too close to tell if one is within that margin. Signs are counted likewise. A percentage is null where the mean size is within the margin. Agreement between methods doesn't show that they're right.", "quantities": [{"quantity": "the top above the free molecule, in eV", "methods_and_checks": ["Plane-wave PAW DFT. rev-vdW-DF2 made the structures and vibrations, from starts that learned potentials proposed, and r²SCAN+rVV10, optB88-vdW and RPBE are single points on those structures. optB88-vdW is close kin to rev-vdW-DF2, so their agreement shows little. RPBE has no dispersion, so it binds large fragments too weakly, to the slab and to each other. A star marks what is adsorbed. Energies are electronic, with no zero-point energy unless they say so. PET-MAD ran with D3 dispersion. A covered cell keeps its whole layer, and no barrier to getting through that is counted. Against 15 barriers of small molecules on Ru, Rh, Ir and NiAl, derived from measurements (three are those of functionals that match molecular beams, one of them RPBE), the mean absolute error was 0.41 eV (46% of the mean size) in rev-vdW-DF2, 0.50 (55%) in r²SCAN+rVV10, 0.35 (39%) in optB88-vdW and 0.16 (18%) in RPBE. On average rev-vdW-DF2 put the 7 from the gas 0.56 eV (77%) too low, the 5 splittings on the surface 0.29 eV (31%) too low and the 3 recombinations 0.28 eV (22%) too high. In rev-vdW-DF2, 29 differences between them of over 0.2 eV (0.87 on average) were 58% off, and 86% had the right sign. So rev-vdW-DF2 missed our pass mark (0.2 eV and 25%, with differences under 50% off and 85% right in sign). RPBE met it. Trends between faces are barely tested. No measured case had a halogen, a precursor or a large ligand, or was on Mo or a silicide. That check is of clean faces. Among spectators only two values were checked, water's binding among O on Ru and CO's barrier to burning among O on Rh (with 0.44 of a layer, against the measured 0.5), and the mean absolute error was 0.18 eV (20% of the mean size) in rev-vdW-DF2, 0.33 (37%) in r²SCAN+rVV10, 0.18 (21%) in optB88-vdW and 0.27 (30%) in RPBE. These are too few for a pass."], "members": [{"member": "none", "rev-vdW-DF2": -1.25, "r²SCAN+rVV10": -1.41, "optB88-vdW": -1.2}, {"member": "N(CH3)2*, 5 in the cell, or 3.6 a nm²", "note": "Its own record lists doubts.", "r²SCAN+rVV10": -0.83, "optB88-vdW": -0.53, "RPBE": 0.77}, {"member": "I*, 8 in the cell, or 5.7 a nm²", "note": "Its own record lists doubts. ", "rev-vdW-DF2": -1.08, "r²SCAN+rVV10": -1.17, "optB88-vdW": -1.11, "RPBE": 0.06}, {"member": "Br*, 10 in the cell, or 7.2 a nm²", "note": "Its own record lists doubts. ", "r²SCAN+rVV10": -0.81, "optB88-vdW": -0.54, "RPBE": 0.74}, {"member": "CH3*, 12 in the cell, or 8.6 a nm²", "note": "Its own record lists doubts. ", "rev-vdW-DF2": 0.94, "r²SCAN+rVV10": 0.73, "optB88-vdW": 1.04, "RPBE": 2.51}, {"member": "CH3O*, 12 in the cell, or 8.6 a nm²", "note": "Its own record lists doubts. ", "r²SCAN+rVV10": 0.08, "optB88-vdW": -0.3, "RPBE": 1.24}, {"member": "Cl*, 12 in the cell, or 8.6 a nm²", "note": "Its own record lists doubts. ", "r²SCAN+rVV10": -1.32, "optB88-vdW": -0.99, "RPBE": 0.42}, {"member": "Al*, 24 in the cell, or 17.2 a nm²", "rev-vdW-DF2": -0.73, "r²SCAN+rVV10": -0.76, "optB88-vdW": -0.75, "RPBE": -0.09}, {"member": "Ta*, 25 in the cell, or 17.9 a nm²", "note": "Its own record lists doubts.", "rev-vdW-DF2": -3.38, "r²SCAN+rVV10": -4.01, "optB88-vdW": -3.25, "RPBE": -2.46}]}]}